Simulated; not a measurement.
{"formula": "BaAg2SnSeS3", "space_group": "P1", "property": "point defect", "of": {"defect": "Al on Sn's site"}, "method": {"name": "r²SCAN+rVV10 supercell at one k-point, searched from several starting structures in PBEsol, corrected for its size, and set against HSE06's band edges", "program": "VASP 6.6.1, with our DFT code for the band edges and the permittivity, and pydefect 0.10.1 for the correction", "known_error": "Twenty-four acceptors' levels were 0.26 eV from measured ones on average, and mostly too deep; formation energies were 0.5 eV off for Schottky and Frenkel pairs, nearly all in halides, and a like calculation of neutral oxygen vacancies was 0.8 eV off."}, "notes": ["Charges from +1 to −1 were calculated, in a supercell of 48 atoms whose images lie 10.9 Å apart. There, at one mean-value k-point, away from Γ, VASP relaxed ten defect structures with PBEsol, and then, with r²SCAN+rVV10, the best at each charge that the defect held. A relaxation stops, often at its first step in the second functional, once it is predicted to gain under 4 meV more in the first or 8 meV in the second, and that gain is counted. One that runs out of steps may have up to 50 meV left. The size correction (after Kumagai and Oba) uses a static permittivity of 10.1 to 14.6 by axis.", "Only the nearest neighbours are listed, so longer bonds may be left out.", "The remaining notes are on the crystal's structure and ground state.", "r²SCAN+rVV10 puts Cu's and Ag's filled d levels too high, so such a compound's gap is typically 0.6 to 1.1 eV too narrow, and can close."], "caution": "Some of these results are doubtful; see the notes after them.", "structure": {"cell": {"a": 6.4, "b": 6.44, "c": 6.487, "alpha": 115.2, "beta": 111.86, "gamma": 101.19}, "sites": [["Ag", "1a", 0, 0, 0], ["Ag", "1a", 0.3861, 0.356, 1.0005], ["Ba", "1a", 0.7019, 0.1931, 0.512], ["Sn", "1a", 0.1956, 0.6853, 0.4907], ["Se", "1a", 0.2312, 0.7214, 0.9069], ["S", "1a", 0.1741, 0.0612, 0.5101], ["S", "1a", 0.5612, 0.6531, 0.4849], ["S", "1a", 0.8306, 0.3162, 0.105]], "relaxed_in": "r²SCAN+rVV10", "starting_structure": "a calculated one from the Open Quantum Materials Database"}, "values": {"host_band_gap_eV": 1.21, "stable_charges": [0, -1], "transition_levels": [{"charges": "0/-1", "above_valence_band_eV": 0.04, "below_conduction_band_eV": 1.17, "kind": "shallow acceptor"}], "formation_energy_with_fermi_level_at_valence_band_top_eV": {"0": 0.26, "-1": 0.3}, "formation_energy_with_fermi_level_in_mid_gap_eV": -0.31, "growth_for_these_energies": {"favours_the_defect": "most", "chemical_potentials_from_elements_at_0_K_eV": {"Al": -3.25, "Sn": -1.48}, "in_equilibrium_with": ["solid BaAg₂SnS₄ from the Materials Project", "solid BaAg₂SnSe₄ from the Materials Project", "solid AgSe₂ (structure by analogy)", "solid Ag₂Se from the Materials Project", "solid Ba₂Al₂S₅ (structure by analogy)"]}}, "ground_state": {"method": "r²SCAN+rVV10", "program": "our DFT code", "energy_above_hull_meV_per_atom": 4, "magnetic_order": "none"}, "notes_on_the_results": {"notes": ["Aligned by the mean electrostatic potential, HSE06's valence-band top lies 0.37 eV below r²SCAN+rVV10's, and its conduction-band bottom 0.21 eV above r²SCAN+rVV10's, whose gap is 0.62 eV with the supercell's settings. These values leave out spin–orbit coupling, which hardly changes the ground state's gap. Unless it is said below, a deep level stays put while those edges move, so its depth changes by that edge's shift.", "The level (0/−1) is shallow: no deeper state of its hole was found by a search that began in PBEsol, and a hydrogen-like model with a calculated band mass of 0.44 free-electron masses binds it by roughly 0.042 eV.", "At a charge of −1, it has 3 S at 2.26 Å and 1 Se at 2.41 Å, where Sn had 3 S at 2.40 Å and 1 Se at 2.53 Å.", "These energies put the crystal 4 meV per atom above its competing phases of other formulas, which is within the functional's error, so it is taken as level with them, which narrows the chemical potentials' range or fixes them.", "With the Fermi level at the valence-band top, the formation energy is 2.83 eV at a charge of +1. By these runs that charge is never stable, and in a larger cell the defect may not keep it.", "With the Fermi level less than 0.91 eV below the conduction-band bottom its energy is below zero, so it would form until it had pushed the Fermi level back."]}, "run_times": {"this_property": ["Our DFT code, r²SCAN single point (8 atoms, 4×4×4 k-mesh): 13 s on 4 vCPUs (AMD EPYC).", "Our DFT code, r²SCAN single point (8 atoms, 6×6×6 k-mesh): 13 s on 16 vCPUs (AMD EPYC).", "Our DFT code, r²SCAN single point with band energies (8 atoms, 5×5×5 k-mesh, bands at 373 k-points): 24 s on 16 vCPUs (AMD EPYC).", "Our DFT code, r²SCAN single point with band energies, 2 runs (8 atoms, 5×5×5 k-mesh): 21 s (bands at 15 k-points) and 25 s (bands at 30 k-points) on 4 vCPUs (AMD EPYC).", "Our DFT code, HSE06 single point with band energies (8 atoms, 100 k-points, bands at 2 k-points): 5.1 min on 16 vCPUs (AMD EPYC).", "Our DFT code, r²SCAN single point with band energies (8 atoms, 5×5×5 k-mesh, bands at 4 k-points): 26 s on 4 vCPUs (AMD EPYC).", "Our DFT code, r²SCAN DFPT Γ-point phonons, permittivity and Born charges with their ground state (8 atoms, 5×5×5 k-mesh, further k-points of its own for the field's response): 73 s on 16 vCPUs (AMD EPYC).", "pydefect, finite-size charge corrections, 10 runs: 2 to 3 s each on 4 vCPUs (AMD EPYC), summing to 24 s.", "Its runs, timed or not, include those on the perfect crystal, and any on an element, but not those behind its hull of competing phases."]}}